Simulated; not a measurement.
{"material": "monolayer α-In₂Se₃ (tetrahedral In down) on Ti(10-10)", "family": "contacts to monolayer semiconductors", "design": {"channel": "tetra-down-In2Se3", "contact": "Ti", "face": "(10-10)"}, "system": "monolayer α-In₂Se₃ (tetrahedral In down) on Ti(10-10)", "channel": "α-In₂Se₃ (tetrahedral In down)", "contact": "Ti", "contact_structure": "hcp", "contact_face": "(10-10)", "method": "One unstrained sheet on a slab of the contact, relaxed in r²SCAN+rVV10 by our DFT code, with 0.1 eV of Gaussian smearing, from a structure that the learned potential PET-MAD had chosen and relaxed. The free sheet's HSE06 band edges, with spin–orbit shifts from r²SCAN in VASP, are placed by the electrostatic potential at the sheet's innermost atoms. The values are the cells' weighted mean.", "check_against_measurements": {"summary": "Against published spectra of 18 monolayers on clean conductors (such as those of Bruix et al.), hole barriers were 0.20 eV off (root mean square, and 0.64 at worst), and the change from one channel to another 0.13 eV off, while three monolayer transistors' electron barriers (Xing et al. and Liu et al.) were 0.16 to 0.63 eV under the calculated ones. The change from one contact to another is much less sure: in those spectra it was 0.23 eV off, no better than predicting no change (0.20), and in devices, mostly of thicker flakes that were calculated as one sheet, it was 0.34 eV off against 0.42, a gain that rests on one laboratory's series, with only 5 of 14 large calculated changes measured at half their size or more. One more measured contact gave no result, as its relaxation didn't settle. A later comparison, with one spectrum each of MoSSe, WSSe, PtTe₂, phosphorene, arsenene and PbI₂ (such as that of Sakano et al.), was worse: their hole barriers were 0.38 eV off (0.73 for phosphorene), and a change of channel 0.41 eV, against 0.73 for predicting none. Beyond those, only the dichalcogenides of Mo and W, PtSe₂, InSe and GaSe were compared. The other properties, the metallic compounds and most of the other contacts weren't.", "properties": {"electron barrier": {"bar": "missed, with an error of 0.23 eV in a change of contact in spectra, against 0.20 for predicting no change, though it met the bar in devices and, over all the spectra, for a change of channel", "least_change_taken_as_resolved": "0.45 eV"}, "hole barrier": {"bar": "missed, with an error of 0.23 eV in a change of contact in spectra, against 0.20 for predicting no change, though it met the bar in devices and, over all the spectra, for a change of channel", "least_change_taken_as_resolved": "0.45 eV"}}, "failed": {"a barrier's change between two contacts, against spectra": "an error in a change of 0.23 eV, against a bar of 0.40 and 0.20 for predicting no change, though it beat that against devices"}}, "limits": "This is an ideal, clean and static contact to an undoped sheet, unlike a metal that is evaporated straight onto one. The free sheet's edges are moved rigidly, which leaves out the contact's screening of the gap and the mixing of their states. Barriers read from transistors can be far lower. Only pure Fe, Co and Ni have spin, and no charge density wave is looked for, though a contact's free top layer can relax into one. The sheet can shift one thin slab's work function by up to about 0.3 eV.", "notes": ["its edges are moved with the potential at its middle, so once carriers enter a band that lies on one side, the barriers can be off by about 0.3 eV"], "caution": "Some of these results are doubtful; see the notes after them.", "definitions": "The electron barrier is the sheet's conduction edge less the Fermi level, and the hole barrier the Fermi level less its valence edge. The spacing is between the two facing planes of atoms. The work of separation parts the two without letting either relax.", "free_sheet": {"structure": "α", "lattice_A": [4.028, 4.028], "ionisation_energy_eV": 5.498, "electron_affinity_eV": 3.96}, "values": {"electron_barrier_eV": 0.406, "hole_barrier_eV": 1.131, "work_function_of_slab_underside_eV": 3.679, "vacuum_level_change_on_adding_sheet_eV": 1.755, "rigid_work_of_separation_J_per_m2": 6.335, "spacing_between_outer_planes_A": 0.958}, "cells": [{"contact_thickness": "8 planes", "contact_strains": [-0.0266, -0.0407], "area_A2": 126.45, "weight": 0.5, "values": {"electron_barrier_eV": 0.414, "hole_barrier_eV": 1.124, "work_function_of_slab_underside_eV": 3.658, "vacuum_level_change_on_adding_sheet_eV": 1.78, "rigid_work_of_separation_J_per_m2": 6.328, "spacing_between_outer_planes_A": 0.964}, "largest_force_eV_per_A": 0.018, "structure_from_learned_potential": {"cell_A": [[-2.014, 10.465, 0.0], [-12.083, 0.0, 0.0], [0.0, 0.0, 31.945]], "symbols": ["Se", "In", "Se", "In", "Se", "Se", "In", "Se", "In", "Se", "Se", "In", "Se", "In", "Se", "Se", "In", "Se", "In", "Se", "Se", "In", "Se", "In", "Se", "Se", "In", "Se", "In", "Se", "Se", "In", "Se", "In", "Se", "Se", "In", "Se", "In", "Se", "Se", "In", "Se", "In", "Se", "Ti", "Ti", "Ti", "Ti", "Ti", "Ti", "Ti", "Ti", "Ti", "Ti", "Ti", "Ti", "Ti", "Ti", "Ti", "Ti", "Ti", "Ti", "Ti", "Ti", "Ti", "Ti", "Ti", "Ti", "Ti", "Ti", "Ti", "Ti", "Ti", "Ti", "Ti", "Ti", "Ti", "Ti", "Ti", "Ti", "Ti", "Ti", "Ti", "Ti", "Ti", "Ti", "Ti", "Ti", "Ti", "Ti", "Ti", "Ti", "Ti", "Ti", "Ti", "Ti", "Ti", "Ti", "Ti", "Ti", "Ti", "Ti", "Ti", "Ti", "Ti", "Ti", "Ti", "Ti", "Ti", "Ti", "Ti", "Ti", "Ti", "Ti", "Ti", "Ti", "Ti", "Ti", "Ti", "Ti", "Ti", "Ti", "Ti", "Ti"], "positions_A": [[-17.244, 6.637, 18.225], [-16.867, 8.931, 19.898], [-18.421, 7.724, 21.817], [-16.5, 6.53, 23.347], [-18.317, 5.43, 24.945], [-20.099, 10.213, 16.991], [-19.091, 11.253, 19.411], [-20.227, 11.351, 21.796], [-18.483, 10.25, 23.561], [-20.527, 9.176, 24.915], [-20.702, 13.548, 18.406], [-22.011, 16.882, 19.96], [-22.29, 14.701, 21.685], [-20.452, 13.595, 23.549], [-22.574, 12.408, 24.59], [-13.036, 7.14, 16.922], [-13.09, 9.918, 18.986], [-14.348, 8.034, 20.652], [-12.173, 6.713, 23.145], [-14.274, 5.768, 24.534], [-16.572, 9.74, 16.966], [-16.713, 12.965, 19.597], [-16.094, 11.104, 21.53], [-14.569, 10.325, 23.536], [-16.473, 8.933, 24.678], [-17.845, 14.417, 16.814], [-16.44, 16.007, 19.662], [-18.188, 14.815, 21.538], [-16.44, 13.84, 23.39], [-18.319, 12.599, 24.825], [-9.116, 5.756, 16.821], [-10.509, 8.023, 18.905], [-10.188, 7.918, 21.617], [-8.226, 6.795, 23.889], [-10.386, 5.656, 24.858], [-11.194, 11.68, 16.848], [-11.22, 13.416, 19.46], [-12.018, 11.406, 20.95], [-10.288, 10.169, 23.111], [-12.444, 9.104, 24.326], [-14.611, 12.798, 17.414], [-13.183, 15.644, 19.136], [-14.223, 14.928, 21.562], [-12.314, 13.917, 23.37], [-14.375, 12.698, 24.626], [-0.022, 0.082, 16.199], [-1.178, 4.689, 16.448], [-2.61, 1.6, 16.086], [-3.483, 6.439, 16.212], [-5.405, 2.108, 16.236], [-6.124, 7.373, 16.042], [-7.829, 3.296, 16.201], [-9.006, 8.181, 16.033], [-10.581, 3.681, 16.518], [-11.576, 9.197, 16.333], [-13.606, 7.881, 14.614], [-12.534, 2.581, 14.743], [-4.011, 8.875, 14.675], [-3.008, 3.679, 14.472], [-6.588, 9.979, 14.909], [-5.572, 4.702, 14.88], [-7.435, 0.518, 14.957], [-8.182, 5.69, 14.573], [-10.061, 1.566, 14.571], [-11.069, 6.563, 15.14], [-12.788, 9.941, 13.449], [-11.781, 4.709, 13.449], [-1.309, 0.523, 13.449], [-2.316, 5.756, 13.449], [-3.927, 1.57, 13.449], [-4.934, 6.802, 13.449], [-6.545, 2.616, 13.449], [-7.552, 7.848, 13.449], [-9.163, 3.663, 13.449], [-10.17, 8.895, 13.449], [-12.285, 7.325, 12.184], [-11.278, 2.093, 12.184], [-2.82, 8.372, 12.184], [-1.812, 3.139, 12.184], [-5.438, 9.418, 12.184], [-4.431, 4.186, 12.184], [-8.056, 10.465, 12.184], [-7.049, 5.232, 12.184], [-8.66, 1.046, 12.184], [-9.667, 6.279, 12.184], [-11.479, 9.418, 10.716], [-10.472, 4.186, 10.716], [0.0, 0.0, 10.716], [-1.007, 5.232, 10.716], [-2.618, 1.046, 10.716], [-3.625, 6.279, 10.716], [-5.236, 2.093, 10.716], [-6.243, 7.325, 10.716], [-7.854, 3.139, 10.716], [-8.861, 8.372, 10.716], [-10.976, 6.802, 9.532], [-9.969, 1.57, 9.532], [-13.594, 7.848, 9.532], [-12.587, 2.616, 9.532], [-4.128, 8.895, 9.532], [-3.122, 3.663, 9.532], [-6.747, 9.941, 9.532], [-5.74, 4.709, 9.532], [-7.351, 0.523, 9.532], [-8.358, 5.756, 9.532], [-10.17, 8.895, 8.076], [-9.163, 3.663, 8.076], [-12.788, 9.941, 8.076], [-11.781, 4.709, 8.076], [-1.309, 0.523, 8.076], [-2.316, 5.756, 8.076], [-3.927, 1.57, 8.076], [-4.934, 6.802, 8.076], [-6.545, 2.616, 8.076], [-7.552, 7.848, 8.076], [-9.667, 6.279, 7.0], [-8.66, 1.046, 7.0], [-12.285, 7.325, 7.0], [-11.278, 2.093, 7.0], [-2.82, 8.372, 7.0], [-1.812, 3.139, 7.0], [-5.438, 9.418, 7.0], [-4.431, 4.186, 7.0], [-8.056, 10.465, 7.0], [-7.049, 5.232, 7.0]]}, "structure_after_dft": {"cell_A": [[-2.014, 10.465, 0.0], [-12.083, 0.0, 0.0], [0.0, 0.0, 31.945]], "symbols": ["Se", "In", "Se", "In", "Se", "Se", "In", "Se", "In", "Se", "Se", "In", "Se", "In", "Se", "Se", "In", "Se", "In", "Se", "Se", "In", "Se", "In", "Se", "Se", "In", "Se", "In", "Se", "Se", "In", "Se", "In", "Se", "Se", "In", "Se", "In", "Se", "Se", "In", "Se", "In", "Se", "Ti", "Ti", "Ti", "Ti", "Ti", "Ti", "Ti", "Ti", "Ti", "Ti", "Ti", "Ti", "Ti", "Ti", "Ti", "Ti", "Ti", "Ti", "Ti", "Ti", "Ti", "Ti", "Ti", "Ti", "Ti", "Ti", "Ti", "Ti", "Ti", "Ti", "Ti", "Ti", "Ti", "Ti", "Ti", "Ti", "Ti", "Ti", "Ti", "Ti", "Ti", "Ti", "Ti", "Ti", "Ti", "Ti", "Ti", "Ti", "Ti", "Ti", "Ti", "Ti", "Ti", "Ti", "Ti", "Ti", "Ti", "Ti", "Ti", "Ti", "Ti", "Ti", "Ti", "Ti", "Ti", "Ti", "Ti", "Ti", "Ti", "Ti", "Ti", "Ti", "Ti", "Ti", "Ti", "Ti", "Ti", "Ti", "Ti", "Ti"], "positions_A": [[-17.513, 6.852, 18.271], [-16.744, 9.519, 19.719], [-18.374, 8.316, 21.592], [-16.681, 7.101, 23.348], [-18.667, 5.828, 24.48], [-19.955, 10.163, 17.012], [-18.514, 11.947, 19.064], [-20.094, 11.718, 21.239], [-18.528, 10.795, 23.247], [-20.665, 9.785, 24.561], [-20.74, 13.739, 18.29], [-21.837, 17.444, 19.73], [-22.387, 15.283, 21.212], [-20.461, 14.1, 22.743], [-22.542, 12.97, 24.124], [-12.851, 6.958, 16.778], [-12.741, 9.734, 19.019], [-14.38, 8.373, 20.685], [-12.378, 7.186, 23.188], [-14.464, 6.306, 24.583], [-15.393, 9.046, 16.942], [-16.264, 13.684, 20.046], [-16.119, 11.557, 21.74], [-14.716, 10.795, 23.823], [-16.739, 9.432, 24.746], [-17.972, 14.513, 16.894], [-16.891, 16.605, 19.323], [-18.219, 15.416, 21.483], [-16.552, 14.339, 23.552], [-18.658, 13.145, 24.545], [-9.32, 5.595, 16.78], [-10.338, 7.883, 18.906], [-10.332, 8.186, 21.611], [-8.513, 7.364, 23.61], [-10.529, 6.132, 24.825], [-11.215, 11.626, 16.896], [-11.263, 13.605, 19.34], [-12.138, 11.612, 20.825], [-10.497, 10.651, 22.802], [-12.501, 9.613, 24.323], [-14.788, 12.575, 17.554], [-13.458, 15.675, 19.058], [-14.328, 15.144, 21.674], [-12.594, 14.299, 23.562], [-14.566, 13.161, 24.953], [0.39, 0.251, 16.163], [-1.328, 4.522, 16.73], [-2.612, 0.92, 16.238], [-3.526, 6.488, 16.313], [-5.343, 2.064, 16.238], [-6.219, 7.481, 15.995], [-7.882, 3.314, 16.177], [-9.016, 8.136, 16.147], [-10.708, 3.438, 16.671], [-11.494, 9.102, 16.375], [-13.748, 8.01, 14.711], [-12.623, 2.586, 14.881], [-4.287, 8.999, 14.65], [-2.999, 3.603, 14.622], [-6.777, 9.961, 14.692], [-5.591, 4.696, 14.874], [-7.449, 0.478, 14.982], [-8.179, 5.686, 14.594], [-10.023, 1.631, 14.564], [-11.045, 6.582, 14.949], [-12.788, 9.941, 13.529], [-11.781, 4.709, 13.529], [-1.309, 0.523, 13.529], [-2.316, 5.756, 13.529], [-3.927, 1.57, 13.529], [-4.934, 6.802, 13.529], [-6.545, 2.616, 13.529], [-7.552, 7.848, 13.529], [-9.163, 3.663, 13.529], [-10.17, 8.895, 13.529], [-12.285, 7.325, 12.233], [-11.278, 2.093, 12.233], [-2.82, 8.372, 12.233], [-1.812, 3.139, 12.233], [-5.438, 9.418, 12.233], [-4.431, 4.186, 12.233], [-8.056, 10.465, 12.233], [-7.049, 5.232, 12.233], [-8.66, 1.046, 12.233], [-9.667, 6.279, 12.233], [-11.479, 9.418, 10.742], [-10.472, 4.186, 10.742], [0.0, 0.0, 10.742], [-1.007, 5.232, 10.742], [-2.618, 1.046, 10.742], [-3.625, 6.279, 10.742], [-5.236, 2.093, 10.742], [-6.243, 7.325, 10.742], [-7.854, 3.139, 10.742], [-8.861, 8.372, 10.742], [-10.976, 6.802, 9.645], [-9.969, 1.57, 9.645], [-13.594, 7.848, 9.645], [-12.587, 2.616, 9.645], [-4.128, 8.895, 9.645], [-3.122, 3.663, 9.645], [-6.747, 9.941, 9.645], [-5.74, 4.709, 9.645], [-7.351, 0.523, 9.645], [-8.358, 5.756, 9.645], [-10.17, 8.895, 8.083], [-9.163, 3.663, 8.083], [-12.788, 9.941, 8.083], [-11.781, 4.709, 8.083], [-1.309, 0.523, 8.083], [-2.316, 5.756, 8.083], [-3.927, 1.57, 8.083], [-4.934, 6.802, 8.083], [-6.545, 2.616, 8.083], [-7.552, 7.848, 8.083], [-9.667, 6.279, 7.088], [-8.66, 1.046, 7.088], [-12.285, 7.325, 7.088], [-11.278, 2.093, 7.088], [-2.82, 8.372, 7.088], [-1.812, 3.139, 7.088], [-5.438, 9.418, 7.088], [-4.431, 4.186, 7.088], [-8.056, 10.465, 7.088], [-7.049, 5.232, 7.088]]}}, {"contact_thickness": "10 planes", "contact_strains": [-0.0266, -0.0407], "area_A2": 126.45, "weight": 0.5, "values": {"electron_barrier_eV": 0.399, "hole_barrier_eV": 1.138, "work_function_of_slab_underside_eV": 3.699, "vacuum_level_change_on_adding_sheet_eV": 1.73, "rigid_work_of_separation_J_per_m2": 6.342, "spacing_between_outer_planes_A": 0.952}, "largest_force_eV_per_A": 0.028, "structure_from_learned_potential": {"cell_A": [[-2.014, 10.465, 0.0], [-12.083, 0.0, 0.0], [0.0, 0.0, 34.714]], "symbols": ["Se", "In", "Se", "In", "Se", "Se", "In", "Se", "In", "Se", "Se", "In", "Se", "In", "Se", "Se", "In", "Se", "In", "Se", "Se", "In", "Se", "In", "Se", "Se", "In", "Se", "In", "Se", "Se", "In", "Se", "In", "Se", "Se", "In", "Se", "In", "Se", "Se", "In", "Se", "In", "Se", "Ti", "Ti", "Ti", "Ti", "Ti", "Ti", "Ti", "Ti", "Ti", "Ti", "Ti", "Ti", "Ti", "Ti", "Ti", "Ti", "Ti", "Ti", "Ti", "Ti", "Ti", "Ti", "Ti", "Ti", "Ti", "Ti", "Ti", "Ti", "Ti", "Ti", "Ti", "Ti", "Ti", "Ti", "Ti", "Ti", "Ti", "Ti", "Ti", "Ti", "Ti", "Ti", "Ti", "Ti", "Ti", "Ti", "Ti", "Ti", "Ti", "Ti", "Ti", "Ti", "Ti", "Ti", "Ti", "Ti", "Ti", "Ti", "Ti", "Ti", "Ti", "Ti", "Ti", "Ti", "Ti", "Ti", "Ti", "Ti", "Ti", "Ti", "Ti", "Ti", "Ti", "Ti", "Ti", "Ti", "Ti", "Ti", "Ti", "Ti", "Ti", "Ti", "Ti", "Ti", "Ti", "Ti", "Ti", "Ti", "Ti", "Ti", "Ti", "Ti", "Ti", "Ti", "Ti", "Ti", "Ti", "Ti", "Ti", "Ti"], "positions_A": [[-17.179, 6.773, 20.992], [-16.711, 9.293, 22.649], [-18.378, 8.139, 24.367], [-16.732, 6.786, 26.143], [-18.738, 5.781, 27.494], [-20.01, 10.246, 19.628], [-19.001, 11.416, 22.108], [-20.29, 11.759, 24.457], [-18.722, 10.518, 26.276], [-20.761, 9.32, 27.412], [-20.712, 13.604, 21.032], [-21.811, 17.653, 22.216], [-22.536, 15.543, 23.896], [-20.459, 13.88, 26.341], [-22.751, 12.773, 27.154], [-13.015, 7.097, 19.65], [-12.926, 9.925, 21.691], [-14.323, 8.242, 23.33], [-12.392, 6.978, 25.931], [-14.489, 6.098, 27.395], [-16.34, 9.866, 19.717], [-16.666, 13.319, 22.199], [-16.016, 11.405, 24.135], [-14.794, 10.522, 26.263], [-16.72, 9.217, 27.425], [-17.878, 14.456, 19.445], [-16.825, 16.236, 22.41], [-18.463, 15.054, 24.486], [-16.666, 14.165, 26.336], [-18.485, 12.796, 27.714], [-9.244, 5.764, 19.502], [-10.384, 8.22, 21.512], [-10.348, 8.272, 24.253], [-8.555, 7.021, 26.027], [-10.503, 5.782, 27.317], [-11.226, 11.67, 19.489], [-11.24, 13.563, 21.956], [-12.133, 11.715, 23.619], [-10.466, 10.548, 25.677], [-12.596, 9.405, 26.987], [-14.621, 13.016, 20.003], [-12.898, 15.961, 22.288], [-14.545, 15.207, 24.274], [-12.661, 13.994, 25.878], [-14.583, 12.886, 27.394], [0.06, 0.224, 18.885], [-1.214, 4.759, 18.773], [-2.588, 1.63, 18.707], [-3.553, 6.461, 18.858], [-5.397, 2.125, 18.86], [-6.148, 7.316, 18.727], [-7.846, 3.274, 18.822], [-8.947, 8.164, 18.781], [-10.572, 3.7, 18.988], [-11.59, 9.188, 18.988], [-13.629, 7.887, 17.341], [-12.539, 2.578, 17.307], [-4.019, 8.893, 17.413], [-3.095, 3.695, 17.093], [-6.552, 9.961, 17.526], [-5.635, 4.722, 17.511], [-7.379, 0.488, 17.598], [-8.234, 5.709, 17.253], [-10.009, 1.545, 17.194], [-11.084, 6.618, 17.792], [-12.788, 9.941, 16.112], [-11.781, 4.709, 16.112], [-1.309, 0.523, 16.112], [-2.316, 5.756, 16.112], [-3.927, 1.57, 16.112], [-4.934, 6.802, 16.112], [-6.545, 2.616, 16.112], [-7.552, 7.848, 16.112], [-9.163, 3.663, 16.112], [-10.17, 8.895, 16.112], [-12.285, 7.325, 14.836], [-11.278, 2.093, 14.836], [-2.82, 8.372, 14.836], [-1.812, 3.139, 14.836], [-5.438, 9.418, 14.836], [-4.431, 4.186, 14.836], [-8.056, 10.465, 14.836], [-7.049, 5.232, 14.836], [-8.66, 1.046, 14.836], [-9.667, 6.279, 14.836], [-11.479, 9.418, 13.329], [-10.472, 4.186, 13.329], [0.0, 0.0, 13.329], [-1.007, 5.232, 13.329], [-2.618, 1.046, 13.329], [-3.625, 6.279, 13.329], [-5.236, 2.093, 13.329], [-6.243, 7.325, 13.329], [-7.854, 3.139, 13.329], [-8.861, 8.372, 13.329], [-10.976, 6.802, 12.195], [-9.969, 1.57, 12.195], [-13.594, 7.848, 12.195], [-12.587, 2.616, 12.195], [-4.128, 8.895, 12.195], [-3.122, 3.663, 12.195], [-6.747, 9.941, 12.195], [-5.74, 4.709, 12.195], [-7.351, 0.523, 12.195], [-8.358, 5.756, 12.195], [-10.17, 8.895, 10.694], [-9.163, 3.663, 10.694], [-12.788, 9.941, 10.694], [-11.781, 4.709, 10.694], [-1.309, 0.523, 10.694], [-2.316, 5.756, 10.694], [-3.927, 1.57, 10.694], [-4.934, 6.802, 10.694], [-6.545, 2.616, 10.694], [-7.552, 7.848, 10.694], [-9.667, 6.279, 9.524], [-8.66, 1.046, 9.524], [-12.285, 7.325, 9.524], [-11.278, 2.093, 9.524], [-2.82, 8.372, 9.524], [-1.812, 3.139, 9.524], [-5.438, 9.418, 9.524], [-4.431, 4.186, 9.524], [-8.056, 10.465, 9.524], [-7.049, 5.232, 9.524], [-8.861, 8.372, 8.066], [-7.854, 3.139, 8.066], [-11.479, 9.418, 8.066], [-10.472, 4.186, 8.066], [0.0, 0.0, 8.066], [-1.007, 5.232, 8.066], [-2.618, 1.046, 8.066], [-3.625, 6.279, 8.066], [-5.236, 2.093, 8.066], [-6.243, 7.325, 8.066], [-8.358, 5.756, 7.0], [-7.351, 0.523, 7.0], [-10.976, 6.802, 7.0], [-9.969, 1.57, 7.0], [-13.594, 7.848, 7.0], [-12.587, 2.616, 7.0], [-4.128, 8.895, 7.0], [-3.122, 3.663, 7.0], [-6.747, 9.941, 7.0], [-5.74, 4.709, 7.0]]}, "structure_after_dft": {"cell_A": [[-2.014, 10.465, 0.0], [-12.083, 0.0, 0.0], [0.0, 0.0, 34.714]], "symbols": ["Se", "In", "Se", "In", "Se", "Se", "In", "Se", "In", "Se", "Se", "In", "Se", "In", "Se", "Se", "In", "Se", "In", "Se", "Se", "In", "Se", "In", "Se", "Se", "In", "Se", "In", "Se", "Se", "In", "Se", "In", "Se", "Se", "In", "Se", "In", "Se", "Se", "In", "Se", "In", "Se", "Ti", "Ti", "Ti", "Ti", "Ti", "Ti", "Ti", "Ti", "Ti", "Ti", "Ti", "Ti", "Ti", "Ti", "Ti", "Ti", "Ti", "Ti", "Ti", "Ti", "Ti", "Ti", "Ti", "Ti", "Ti", "Ti", "Ti", "Ti", "Ti", "Ti", "Ti", "Ti", "Ti", "Ti", "Ti", "Ti", "Ti", "Ti", "Ti", "Ti", "Ti", "Ti", "Ti", "Ti", "Ti", "Ti", "Ti", "Ti", "Ti", "Ti", "Ti", "Ti", "Ti", "Ti", "Ti", "Ti", "Ti", "Ti", "Ti", "Ti", "Ti", "Ti", "Ti", "Ti", "Ti", "Ti", "Ti", "Ti", "Ti", "Ti", "Ti", "Ti", "Ti", "Ti", "Ti", "Ti", "Ti", "Ti", "Ti", "Ti", "Ti", "Ti", "Ti", "Ti", "Ti", "Ti", "Ti", "Ti", "Ti", "Ti", "Ti", "Ti", "Ti", "Ti", "Ti", "Ti", "Ti", "Ti", "Ti", "Ti"], "positions_A": [[-17.55, 6.86, 20.903], [-16.757, 9.572, 22.33], [-18.397, 8.366, 24.2], [-16.699, 7.137, 25.934], [-18.679, 5.878, 27.098], [-19.923, 10.167, 19.657], [-18.545, 12.011, 21.738], [-20.135, 11.747, 23.896], [-18.571, 10.833, 25.896], [-20.695, 9.814, 27.211], [-20.754, 13.75, 20.936], [-21.859, 17.469, 22.362], [-22.408, 15.309, 23.844], [-20.496, 14.134, 25.391], [-22.572, 13.004, 26.773], [-12.854, 6.942, 19.408], [-12.752, 9.746, 21.66], [-14.407, 8.416, 23.336], [-12.4, 7.218, 25.822], [-14.5, 6.331, 27.188], [-15.39, 9.028, 19.575], [-16.23, 13.756, 22.623], [-16.156, 11.64, 24.337], [-14.734, 10.844, 26.402], [-16.748, 9.474, 27.334], [-17.982, 14.523, 19.538], [-16.948, 16.671, 21.949], [-18.242, 15.425, 24.082], [-16.576, 14.362, 26.145], [-18.68, 13.189, 27.177], [-9.325, 5.592, 19.416], [-10.362, 7.888, 21.549], [-10.345, 8.217, 24.252], [-8.544, 7.398, 26.246], [-10.554, 6.173, 27.476], [-11.21, 11.621, 19.538], [-11.274, 13.615, 21.982], [-12.161, 11.629, 23.466], [-10.525, 10.683, 25.448], [-12.537, 9.648, 26.951], [-14.79, 12.547, 20.182], [-13.464, 15.681, 21.697], [-14.332, 15.19, 24.318], [-12.621, 14.338, 26.22], [-14.604, 13.188, 27.576], [0.386, 0.236, 18.796], [-1.336, 4.506, 19.406], [-2.629, 0.886, 18.896], [-3.527, 6.483, 18.96], [-5.349, 2.073, 18.885], [-6.215, 7.515, 18.638], [-7.884, 3.307, 18.816], [-9.011, 8.139, 18.806], [-10.714, 3.436, 19.32], [-11.496, 9.099, 19.022], [-13.742, 8.008, 17.346], [-12.627, 2.584, 17.523], [-4.281, 8.999, 17.283], [-3.002, 3.599, 17.267], [-6.777, 9.965, 17.32], [-5.59, 4.7, 17.507], [-7.444, 0.478, 17.63], [-8.18, 5.686, 17.234], [-10.023, 1.628, 17.204], [-11.037, 6.59, 17.583], [-12.788, 9.941, 16.178], [-11.781, 4.709, 16.178], [-1.309, 0.523, 16.178], [-2.316, 5.756, 16.178], [-3.927, 1.57, 16.178], [-4.934, 6.802, 16.178], [-6.545, 2.616, 16.178], [-7.552, 7.848, 16.178], [-9.163, 3.663, 16.178], [-10.17, 8.895, 16.178], [-12.285, 7.325, 14.877], [-11.278, 2.093, 14.877], [-2.82, 8.372, 14.877], [-1.812, 3.139, 14.877], [-5.438, 9.418, 14.877], [-4.431, 4.186, 14.877], [-8.056, 10.465, 14.877], [-7.049, 5.232, 14.877], [-8.66, 1.046, 14.877], [-9.667, 6.279, 14.877], [-11.479, 9.418, 13.351], [-10.472, 4.186, 13.351], [0.0, 0.0, 13.351], [-1.007, 5.232, 13.351], [-2.618, 1.046, 13.351], [-3.625, 6.279, 13.351], [-5.236, 2.093, 13.351], [-6.243, 7.325, 13.351], [-7.854, 3.139, 13.351], [-8.861, 8.372, 13.351], [-10.976, 6.802, 12.291], [-9.969, 1.57, 12.291], [-13.594, 7.848, 12.291], [-12.587, 2.616, 12.291], [-4.128, 8.895, 12.291], [-3.122, 3.663, 12.291], [-6.747, 9.941, 12.291], [-5.74, 4.709, 12.291], [-7.351, 0.523, 12.291], [-8.358, 5.756, 12.291], [-10.17, 8.895, 10.738], [-9.163, 3.663, 10.738], [-12.788, 9.941, 10.738], [-11.781, 4.709, 10.738], [-1.309, 0.523, 10.738], [-2.316, 5.756, 10.738], [-3.927, 1.57, 10.738], [-4.934, 6.802, 10.738], [-6.545, 2.616, 10.738], [-7.552, 7.848, 10.738], [-9.667, 6.279, 9.631], [-8.66, 1.046, 9.631], [-12.285, 7.325, 9.631], [-11.278, 2.093, 9.631], [-2.82, 8.372, 9.631], [-1.812, 3.139, 9.631], [-5.438, 9.418, 9.631], [-4.431, 4.186, 9.631], [-8.056, 10.465, 9.631], [-7.049, 5.232, 9.631], [-8.861, 8.372, 8.109], [-7.854, 3.139, 8.109], [-11.479, 9.418, 8.109], [-10.472, 4.186, 8.109], [0.0, 0.0, 8.109], [-1.007, 5.232, 8.109], [-2.618, 1.046, 8.109], [-3.625, 6.279, 8.109], [-5.236, 2.093, 8.109], [-6.243, 7.325, 8.109], [-8.358, 5.756, 7.113], [-7.351, 0.523, 7.113], [-10.976, 6.802, 7.113], [-9.969, 1.57, 7.113], [-13.594, 7.848, 7.113], [-12.587, 2.616, 7.113], [-4.128, 8.895, 7.113], [-3.122, 3.663, 7.113], [-6.747, 9.941, 7.113], [-5.74, 4.709, 7.113]]}}], "notes_on_the_results": {"notes": ["in the first cell, the contact's top atoms have rearranged, by up to 0.77 Å over the learned potential's relaxation and DFT's, while the slab's underside was held flat, so the barriers and the step in the vacuum level include any change that this makes in the contact", "in the first cell, the atoms of the sheet's lowest plane lie from 0.47 to 1.99 Å over the contact's top plane, and the barriers are means over places that differ by up to 0.43 eV", "in the second cell, the contact's top atoms have rearranged, by up to 0.79 Å over the learned potential's relaxation and DFT's, while the slab's underside was held flat, so the barriers and the step in the vacuum level include any change that this makes in the contact", "in the second cell, the atoms of the sheet's lowest plane lie from 0.45 to 1.98 Å over the contact's top plane, and the barriers are means over places that differ by up to 0.39 eV", "the sheet is polar, so its ionisation energy and affinity are those of the side that faces the contact; on the free sheet's far side the vacuum level differs from that side's by +1.36 eV, in r²SCAN", "a bond in the sheet has changed by over 10%, so the barriers only say where the free sheet's edges would lie"]}, "run_times": ["starting structure from the learned potential PET-MAD, 2 runs (125 to 145 atoms): 148 to 164 s each on 16 vCPUs (AMD EPYC).", "r²SCAN+rVV10 relaxation in our DFT code, 4 runs (125 to 145 atoms): 413 to 4,697 s each on 60 vCPUs (AMD EPYC).", "r²SCAN+rVV10 single point in our DFT code, 2 runs (125 to 145 atoms): 242 to 391 s each on 60 vCPUs (AMD EPYC).", "r²SCAN+rVV10 single points on the whole and its two parts in our DFT code, 2 runs (125 to 145 atoms): 313 to 340 s each on 60 vCPUs (AMD EPYC, Intel Xeon)."]}